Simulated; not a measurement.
{"material": "amorphous SiO₂/largely crystalline HfO₂ with an oxide layer of 50% Pa and 50% Ti, at 3.6×10¹⁴ cations/cm²", "family": "thinner and thicker dipole layers between amorphous silica and largely crystalline hafnia", "design": {"dopant": "Pa", "codopant": "Ti", "share": 50, "cations": 4}, "added_cations_1e14_per_cm2": {"Pa": 1.81, "Ti": 1.81}, "method": "Learned potentials made this structure. NEP89 quenched the two films, and PET-MAD relaxed them, and then, with every mass set to 25 u, melted the middle of the stack at 5000 K, held it at 3200 K for 4.5 ps, cooled it to 1400 K in 9 ps and then to 100 K, and relaxed it. r²SCAN at 500 eV (PAW, Γ point, dipole correction) then relaxed it for up to 12 steps, towards 0.12 eV/Å. Atoms tagged 0 stayed where the potentials put them, and those tagged 2 moved as one body. The undoped stacks' and crystalline oxides' values were calculated beforehand in the DFT code, with the same PAW files. A threshold shift is the vacuum step of a blank, which is the same stack with a layer of HfO₂, less this stack's. The blank's layer has as many cations as this one. What HSE06 adds to the blank is taken from a blank with eight. No cell was tested for whether bonds still join the silica to the hafnia.", "check_against_measurements": "At this dose the method failed its check. With La, Al and Y, mean shifts from the blank were 0.165 V off, where predicting no shift gives 0.166, though the three came out in the measured order. From the stack with no layer, which wasn't the check's zero, they were 0.05 V off. The measured values were interpolated or scaled from other doses, and the other elements and quantities are unchecked at this one. No measured shift was compared for Pa. Measured with Ti alone, in other stacks: about +0.25 V for 1 nm of its oxide (Maeng et al., Applied Physics Letters 96, 082905, 2010).", "limits": "There is no silicon channel, gate metal or fixed charge, and the layer was put at the interface by hand. The potentials have no explicit long-range electrostatics. PET-MAD's energies favour large dipoles more than r²SCAN's do, so it probably exaggerates differences between layers. The slab's free faces can set its gap. The melt's height is fixed by an assumed volume for each oxide, which the added thickness mostly repeats.", "note": "This is one small glass. Its step scatters from glass to glass by 0.6 to 1.2 V, depending on the layer, so only the mean of many is a prediction. A state's shares are as the DFT code divides it among the atoms, and another division would give other shares.", "zero_of_the_shifts": "The blank only adds HfO₂ to HfO₂, which should shift nothing, yet its vacuum step lies 0.21 ± 0.05 V from that of the stack with no layer, for an unknown cause. So the zero of these shifts is unsure by about that much, and those from the blank were mostly more negative than the measured ones. This layer's mean shift is negative from the blank and positive from the stack with no layer, so the calculation doesn't show which way it moves a threshold.", "threshold_shift_of_all_cells_V": {"mean": -0.113, "standard_error": 0.058, "cells": 128, "mean_from_the_stack_with_no_layer": 0.1}, "r2SCAN": {"vacuum_step_hafnia_less_silica_eV": -2.061, "slab_gap_eV": 2.995, "highest_filled_state_shares": {"Si": 0.0, "O": 0.94, "Hf": 0.04, "Pa": 0.01, "Ti": 0.0}, "lowest_empty_state_shares": {"Si": 0.0, "O": 0.09, "Hf": 0.01, "Pa": 0.88, "Ti": 0.02}, "threshold_shift_V": 0.9, "largest_force_left_eV_per_angstrom": 0.08, "dopants": {"Pa": {"effective_coordination_number": 4.6, "oxygen_bond_angstrom": 2.137, "share_of_its_oxygens_on_Si": 0.3, "share_of_its_oxygens_on_Hf": 0.7}, "Ti": {"effective_coordination_number": 4.31, "oxygen_bond_angstrom": 1.865, "share_of_its_oxygens_on_Si": 0.4, "share_of_its_oxygens_on_Hf": 0.5}}, "Si_O_Si_bridges": 43, "oxygens_on_one_Si": 10, "O_O_bonds": 0}, "structure_from_the_learned_potentials": {"cell_angstrom": [10.5, 10.5, 28.0], "elements": "Si Si O O Si O O Si O Si Si Si O O O O Si Si O O O O Si O O O O O Si O Si O O O O O Si O Si O Si O O O O O O O O O Si O Si Si Si Si O Si O O O O O Si Si O O O O O O Si O Hf O Hf O O O O O O O O O Hf O Hf Hf O O O O O O Hf Hf O Hf Hf O O O O O O Hf Hf O Hf Hf Hf O O Hf O Hf O O Hf O Hf O O Hf Hf O Hf O O O O O O Hf O O O O Hf O Hf O O Pa O O Pa O Ti Ti O O O O O O", "tags": "0110000100011010001011010101101001010110101110000001011100011110110101012221211111212112122112121111211222211121222122222222121122211122112211111111111111111", "positions_angstrom": [[4.136, 7.156, 6.331], [10.33, 9.714, 13.42], [7.643, 2.889, 11.22], [8.192, 3.64, 8.649], [0.783, 10.255, 5.983], [3.46, 0.611, 9.015], [5.888, 6.121, 8.549], [3.976, 6.506, 11.543], [10.328, 5.417, 7.928], [1.398, 2.364, 6.476], [1.23, 7.497, 5.902], [7.676, 9.38, 12.638], [10.365, 9.561, 11.772], [1.045, 3.868, 6.052], [2.463, 2.912, 9.876], [9.166, 0.664, 8.848], [3.33, 0.616, 7.407], [4.938, 7.411, 8.946], [6.243, 8.978, 13.255], [4.761, 0.127, 6.868], [5.742, 1.803, 12.804], [8.834, 9.136, 13.778], [5.347, 4.935, 7.527], [3.346, 1.162, 11.634], [4.253, 4.158, 8.436], [1.316, 6.719, 15.284], [7.31, 9.97, 7.084], [1.008, 6.1, 9.973], [9.614, 8.263, 11.062], [4.71, 5.647, 6.212], [8.726, 3.555, 10.208], [0.608, 2.029, 7.857], [0.932, 1.259, 5.347], [1.138, 0.664, 10.06], [3.703, 7.352, 7.89], [3.355, 5.328, 10.639], [5.804, 9.42, 7.152], [4.768, 3.239, 10.941], [5.512, 9.034, 14.694], [8.168, 1.87, 6.702], [10.499, 1.474, 9.253], [9.794, 10.191, 6.579], [10.444, 0.603, 14.274], [7.773, 0.412, 12.144], [2.8, 7.24, 12.398], [0.265, 6.257, 5.458], [1.03, 7.616, 7.531], [5.348, 8.243, 6.084], [2.071, 10.156, 7.001], [5.714, 8.797, 8.656], [7.937, 3.423, 7.076], [10.059, 2.648, 10.232], [8.584, 0.428, 7.326], [2.61, 1.31, 10.194], [3.71, 3.945, 9.935], [0.19, 5.639, 11.324], [6.418, 3.913, 6.899], [10.377, 4.962, 6.365], [2.784, 7.264, 5.474], [4.535, 7.572, 10.478], [10.168, 7.037, 11.967], [9.286, 4.944, 10.816], [8.052, 2.398, 13.863], [0.256, 6.779, 8.696], [4.347, 2.329, 12.22], [8.023, 8.472, 11.336], [2.973, 2.084, 6.778], [9.813, 7.91, 9.465], [0.846, 8.879, 5.132], [1.088, 4.892, 12.423], [8.918, 4.305, 6.121], [7.344, 1.924, 12.506], [3.476, 0.306, 22.804], [10.096, 7.304, 21.341], [5.962, 2.054, 21.041], [8.743, 5.374, 18.609], [5.959, 5.554, 21.048], [4.582, 7.37, 19.237], [7.519, 7.038, 18.513], [4.657, 3.773, 19.226], [4.425, 8.967, 17.244], [9.986, 7.367, 19.177], [0.71, 9.052, 21.048], [6.832, 9.419, 18.069], [0.708, 5.555, 21.054], [0.531, 7.375, 17.124], [1.118, 8.946, 14.039], [2.183, 2.055, 22.433], [5.514, 0.302, 17.388], [8.724, 3.803, 22.809], [8.685, 2.06, 20.845], [3.922, 8.834, 14.489], [9.467, 2.125, 16.724], [3.438, 2.061, 20.849], [2.542, 1.089, 15.452], [10.095, 3.804, 21.338], [3.017, 2.272, 18.805], [2.534, 3.782, 15.811], [1.61, 4.899, 14.363], [8.734, 2.204, 18.678], [5.96, 9.053, 21.045], [6.053, 7.672, 15.522], [6.901, 1.727, 17.761], [3.436, 9.052, 20.852], [3.474, 3.804, 22.807], [8.682, 5.553, 20.852], [2.182, 5.553, 22.437], [3.118, 8.923, 18.692], [4.224, 0.276, 19.121], [8.699, 8.937, 18.686], [2.181, 9.052, 22.436], [8.665, 3.601, 15.271], [8.724, 0.307, 22.799], [8.723, 7.304, 22.811], [7.431, 9.052, 22.433], [7.382, 3.821, 19.106], [10.099, 0.304, 21.332], [6.283, 3.803, 22.858], [3.433, 5.553, 20.851], [7.432, 2.055, 22.429], [3.473, 7.303, 22.806], [4.848, 0.305, 21.334], [6.285, 0.306, 22.859], [1.033, 3.802, 22.865], [3.422, 5.491, 18.756], [7.43, 5.553, 22.436], [10.444, 4.076, 14.808], [5.987, 3.62, 17.615], [1.036, 0.305, 22.859], [1.033, 7.306, 22.868], [6.282, 7.304, 22.861], [2.166, 4.029, 18.659], [9.917, 3.754, 19.226], [9.465, 0.308, 19.13], [4.845, 3.804, 21.333], [8.685, 9.05, 20.85], [7.662, 4.529, 16.816], [1.704, 9.295, 17.322], [0.711, 2.056, 21.045], [4.845, 7.302, 21.335], [5.437, 3.506, 15.524], [5.853, 7.503, 17.58], [4.998, 5.599, 17.34], [4.323, 2.095, 17.229], [5.592, 5.478, 14.486], [1.463, 1.308, 18.102], [9.694, 8.927, 16.951], [0.669, 0.572, 16.305], [5.786, 10.429, 15.458], [3.655, 2.566, 15.322], [2.534, 7.792, 14.091], [5.196, 5.96, 12.445], [2.181, 7.033, 18.351], [9.98, 5.748, 17.117], [3.575, 6.0, 14.578], [3.613, 3.112, 13.46], [7.503, 5.066, 14.214]]}, "structure_after_r2SCAN": {"cell_angstrom": [10.5, 10.5, 28.0], "elements": "Si Si O O Si O O Si O Si Si Si O O O O Si Si O O O O Si O O O O O Si O Si O O O O O Si O Si O Si O O O O O O O O O Si O Si Si Si Si O Si O O O O O Si Si O O O O O O Si O Hf O Hf O O O O O O O O O Hf O Hf Hf O O O O O O Hf Hf O Hf Hf O O O O O O Hf Hf O Hf Hf Hf O O Hf O Hf O O Hf O Hf O O Hf Hf O Hf O O O O O O Hf O O O O Hf O Hf O O Pa O O Pa O Ti Ti O O O O O O", "tags": "0110000100011010001011010101101001010110101110000001011100011110110101012221211111212112122112121111211222211121222122222222121122211122112211111111111111111", "positions_angstrom": [[4.136, 7.156, 6.331], [10.14, 9.555, 13.329], [7.57, 2.82, 11.184], [8.192, 3.64, 8.649], [0.783, 10.255, 5.983], [3.46, 0.611, 9.015], [5.888, 6.121, 8.549], [3.885, 6.491, 11.481], [10.328, 5.417, 7.928], [1.398, 2.364, 6.476], [1.23, 7.497, 5.902], [7.451, 9.278, 12.5], [10.218, 9.499, 11.692], [1.045, 3.868, 6.052], [2.42, 2.89, 9.848], [9.166, 0.664, 8.848], [3.33, 0.616, 7.407], [4.938, 7.411, 8.946], [6.041, 8.789, 13.11], [4.761, 0.127, 6.868], [5.622, 1.926, 12.855], [8.609, 9.039, 13.637], [5.347, 4.935, 7.527], [3.292, 1.145, 11.626], [4.253, 4.158, 8.436], [1.141, 6.422, 15.128], [7.31, 9.97, 7.084], [0.954, 6.116, 9.995], [9.466, 8.205, 10.976], [4.71, 5.647, 6.212], [8.679, 3.506, 10.206], [0.608, 2.029, 7.857], [0.932, 1.259, 5.347], [1.113, 0.635, 10.052], [3.703, 7.352, 7.89], [3.267, 5.339, 10.551], [5.804, 9.42, 7.152], [4.677, 3.267, 10.955], [5.331, 8.789, 14.559], [8.168, 1.87, 6.702], [10.491, 1.475, 9.249], [9.794, 10.191, 6.579], [10.27, 0.444, 14.175], [7.445, 0.321, 12.038], [2.669, 7.208, 12.297], [0.265, 6.257, 5.458], [1.03, 7.616, 7.531], [5.348, 8.243, 6.084], [2.071, 10.156, 7.001], [5.714, 8.797, 8.656], [7.937, 3.423, 7.076], [10.03, 2.623, 10.254], [8.584, 0.428, 7.326], [2.576, 1.288, 10.172], [3.648, 3.943, 9.898], [0.082, 5.623, 11.293], [6.418, 3.913, 6.899], [10.377, 4.962, 6.365], [2.784, 7.264, 5.474], [4.51, 7.57, 10.473], [10.002, 7.002, 11.929], [9.192, 4.911, 10.804], [8.019, 2.225, 13.789], [0.256, 6.779, 8.696], [4.22, 2.355, 12.209], [7.868, 8.415, 11.188], [2.973, 2.084, 6.778], [9.736, 7.872, 9.399], [0.846, 8.879, 5.132], [0.997, 4.851, 12.351], [8.918, 4.305, 6.121], [7.214, 1.858, 12.458], [3.178, -0.008, 22.627], [9.798, 6.99, 21.163], [5.664, 1.74, 20.863], [8.503, 5.072, 18.431], [5.662, 5.239, 20.87], [4.295, 7.058, 19.058], [7.278, 6.737, 18.344], [4.395, 3.47, 19.052], [4.187, 8.678, 17.083], [9.735, 7.036, 18.983], [0.413, 8.738, 20.871], [6.588, 9.106, 17.945], [0.411, 5.241, 20.876], [0.283, 7.055, 16.909], [0.852, 8.743, 14.058], [1.885, 1.741, 22.255], [5.304, -0.006, 17.269], [8.427, 3.489, 22.632], [8.388, 1.745, 20.668], [3.728, 8.662, 14.383], [9.307, 1.849, 16.592], [3.14, 1.747, 20.671], [2.269, 0.958, 15.352], [9.798, 3.49, 21.16], [2.769, 1.95, 18.644], [2.497, 3.657, 15.862], [1.6, 4.625, 14.229], [8.492, 1.897, 18.512], [5.663, 8.739, 20.868], [5.842, 7.411, 15.372], [6.682, 1.419, 17.631], [3.139, 8.738, 20.674], [3.176, 3.49, 22.63], [8.385, 5.239, 20.675], [1.884, 5.239, 22.26], [2.857, 8.611, 18.502], [3.975, -0.041, 18.965], [8.463, 8.621, 18.504], [1.884, 8.738, 22.258], [8.639, 3.435, 15.189], [8.427, -0.008, 22.622], [8.425, 6.99, 22.633], [7.133, 8.738, 22.256], [7.129, 3.526, 18.987], [9.801, -0.01, 21.155], [5.986, 3.489, 22.681], [3.136, 5.239, 20.673], [7.135, 1.741, 22.252], [3.175, 6.989, 22.628], [4.551, -0.01, 21.157], [5.988, -0.008, 22.681], [0.736, 3.488, 22.687], [3.152, 5.164, 18.556], [7.133, 5.238, 22.258], [10.456, 3.755, 14.686], [5.775, 3.319, 17.49], [0.738, -0.009, 22.681], [0.735, 6.992, 22.691], [5.985, 6.99, 22.684], [1.901, 3.693, 18.559], [9.663, 3.46, 19.048], [9.219, -0.002, 18.961], [4.547, 3.49, 21.156], [8.387, 8.736, 20.673], [7.484, 4.193, 16.723], [1.481, 8.952, 17.093], [0.413, 1.742, 20.868], [4.548, 6.988, 21.157], [5.256, 3.251, 15.414], [5.604, 7.208, 17.439], [4.8, 5.306, 17.18], [4.132, 1.787, 17.095], [5.433, 5.222, 14.38], [1.256, 0.913, 17.989], [9.464, 8.639, 16.775], [0.437, 0.249, 16.175], [5.636, 10.157, 15.353], [3.471, 2.365, 15.284], [2.343, 7.601, 14.014], [5.066, 5.886, 12.406], [1.922, 6.702, 18.137], [9.696, 5.438, 16.859], [3.429, 5.866, 14.448], [3.378, 3.114, 13.418], [7.344, 4.838, 14.163]]}, "run_times": ["melt and quench of 2 cells with the learned potential PET-MAD, 64 runs (157 atoms): 2,881 to 5,072 s each on 4 vCPUs (AMD EPYC, Intel Xeon).", "r²SCAN relaxation, 128 runs (157 atoms): 194 to 1,286 s each on 16 vCPUs (AMD EPYC, Intel Xeon).", "HSE06 single point, 4 runs (157 atoms): 409 to 692 s each on 16 vCPUs (AMD EPYC)."]}